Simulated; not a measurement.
{"formula": "Au2Al2Sn", "space_group": "I4/mmm", "property": "orbital make-up of the electronic states", "method": {"name": "r²SCAN, with Löwdin's projections of the states", "program": "our DFT code", "known_error": "In our tests on 61 crystals, our DFT code and VASP agreed within 0.05 eV on a centre and 1 point on a share nine times in ten, but another choice of orbitals often changes a share by 10 to 60% of itself, and typically moves a centre by 0.1 eV, or by 0.3 for an early metal's d and 0.7 for a metal's p."}, "notes": ["Our DFT code projects the states on free atoms' orbitals, made orthogonal by Löwdin's method, and our own script averages over energy, so counts and shares are approximate.", "A shell's centre is the mean energy of the middle 80% of its filled states, over all its element's atoms, and its marks are the means around their 10% and 90% points. Its count includes its share of the bonds, so a formally empty shell has one too.", "Energies are from the Fermi level, and states are counted down to −12 eV, or −17 for Al 3p, Sn 5s and Sn 5p. A shell may have gaps between its marks, so its centre is a mean and needn't be a level. Weight in a distant band can pull a mark far out, and the centre too.", "Densities of states are of both spins, and are converged to about 5%, except beside narrow peaks and in dips. Those at the Fermi level are averaged over about 0.1 eV, so beside a steep edge they take in its tail.", "The rest of the states lies in shells that aren't named, such as most elements' outer s, or in no orbital, as between the atoms. Most metals' empty p shells aren't projected on, so their neighbours' counts and shares take in part of that weight.", "These states are calculated without spin–orbit coupling, which would split Au 5d and Sn 5p."], "structure": {"cell": {"a": 4.03, "c": 11.979}, "sites": [["Au", "4e", 0, 0, 0.3824], ["Al", "4d", 0, 0.5, 0.25], ["Sn", "2a", 0, 0, 0]], "relaxed_in": "r²SCAN", "starting_structure": "a calculated one from the Alexandria database"}, "values": {"filled_shells": {"Au 5d": {"electrons_per_atom": 9.6, "centre_eV": -5.73, "lower_mark_eV": -7.0, "upper_mark_eV": -4.3}, "Al 3p": {"electrons_per_atom": 2.2, "centre_eV": -4.66, "lower_mark_eV": -8.7, "upper_mark_eV": -0.6}, "Sn 5s": {"electrons_per_atom": 1.8, "centre_eV": -6.34, "lower_mark_eV": -9.2, "upper_mark_eV": -1.9}, "Sn 5p": {"electrons_per_atom": 2.5, "centre_eV": -2.95, "lower_mark_eV": -7.1, "upper_mark_eV": -0.5}}, "states_at_the_fermi_level_per_eV_per_atom": 0.38, "mean_states_per_eV_per_atom_in_ranges_from_the_fermi_level": {"−1.5 to 0 eV": 0.38, "−0.3 to 0 eV": 0.41, "0 to 0.3 eV": 0.35, "0 to 1.5 eV": 0.33}, "shares_at_the_fermi_level_percent": {"Al 3p": 36, "Sn 5p": 25, "Au 5d": 10, "Sn 5s": 3, "the rest": 25}, "states_at_the_fermi_level_per_eV_per_atom_of_its_element": {"Au 5d": 0.098, "Al 3p": 0.34, "Sn 5s": 0.066, "Sn 5p": 0.47}}, "ground_state": {"method": "r²SCAN", "program": "our DFT code", "energy_above_hull_meV_per_atom": 124, "magnetic_order": "none"}, "notes_on_the_results": {"notes": ["Within 1.5 eV of the Fermi level the density of states, per eV and atom and averaged over about 0.1 eV, is highest (0.41) at −0.20 eV. Within 1.5 eV of the Fermi level it is lowest (0.29) at +0.70 eV."]}, "run_times": {"this_property": ["Our DFT code, r²SCAN single point with density of states (5 atoms, 9×9×9 k-mesh, 17×17×17 k-mesh for the density of states): 44 s on 4 vCPUs (Intel Xeon)."]}}